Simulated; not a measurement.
{"material": "amorphous Al₇₇Si₂₃ oxynitride with 50% N", "nominal_atomic_percent": {"Al": 33.6, "N": 28.18, "O": 28.18, "Si": 10.03}, "how_its_cells_were_made": "The learned potential PET-MAD-S 1.6 cooled 6 melts of about 102 atoms (starting temperature 3600 to 4200 K) at 79 to 93 K/ps, with its pressure corrected to DFT's, to 45% of their starting temperature, and then to 300 K in a few ps. VASP, in r²SCAN+rVV10 without spin, then relaxed each glass's atoms and volume at 0 K. Springs kept the hot anions from pairing. So fast a quench leaves more disorder than a real glass has, and the composition may really crystallise or unmix.", "cell": "Number 6 of 6. One cell's values scatter about the glass's.", "atoms_in_the_cell": {"Al": 34, "N": 28, "O": 29, "Si": 10}, "structure": {"method": "A learned potential's quench, last relaxed in r²SCAN+rVV10 by our DFT code.", "cubic_cell_side_angstrom": 10.219, "positions_angstrom": {"Al": [[4.21, 2.21, 4.43], [2.23, 0.37, 8.04], [6.25, 6.26, 1.93], [7.62, 3.2, 8.16], [1.97, 6.7, 3.11], [3.22, 3.67, 7.08], [8.44, 4.56, 0.13], [1.34, 2.1, 2.73], [3.3, 9.75, 2.75], [4.21, 9.67, 5.93], [7.89, 8.5, 6.16], [8.85, 1.87, 1.78], [0.31, 9.29, 2.44], [6.6, 3.6, 2.94], [5.71, 8.38, 4.07], [0.37, 4.85, 8.07], [9.3, 4.7, 2.73], [0.19, 0.12, 0.06], [9.26, 0.41, 4.52], [2.39, 2.54, 9.85], [4.63, 5.41, 4.59], [1.37, 4.34, 4.84], [4.36, 1.55, 1.63], [6.85, 0.64, 2.68], [9.52, 0.11, 7.57], [4.67, 8.72, 9.23], [5.67, 5.17, 7.95], [7.37, 7.69, 8.98], [1.77, 7.82, 0.7], [4.75, 1.82, 8.5], [8.26, 4.28, 5.9], [6.9, 1.19, 6.46], [3.89, 6.44, 0.31], [9.18, 6.95, 1.0]], "N": [[0.85, 7.39, 6.21], [6.03, 8.61, 5.92], [6.59, 1.46, 8.37], [0.19, 0.89, 1.79], [0.01, 8.49, 0.72], [8.36, 0.08, 6.08], [3.09, 1.44, 3.04], [4.42, 9.99, 1.24], [2.35, 6.02, 1.3], [5.69, 7.2, 8.33], [5.24, 7.38, 1.0], [4.34, 2.52, 0.06], [2.51, 2.94, 5.5], [7.83, 4.52, 4.15], [8.08, 6.45, 2.39], [10.03, 5.27, 1.02], [3.55, 7.93, 6.59], [2.01, 8.47, 2.5], [10.12, 4.81, 6.11], [6.57, 9.22, 9.87], [5.56, 4.58, 1.74], [8.37, 6.96, 5.28], [2.76, 5.86, 4.61], [5.84, 6.56, 3.8], [8.73, 8.25, 7.81], [8.22, 3.53, 1.7], [9.02, 0.64, 9.23], [6.63, 9.12, 2.71]], "O": [[7.4, 1.05, 0.99], [0.57, 3.64, 3.41], [5.69, 1.94, 2.84], [1.81, 3.2, 1.24], [7.93, 2.64, 6.44], [0.65, 1.33, 7.11], [7.99, 6.38, 9.99], [5.05, 3.76, 4.34], [4.91, 3.51, 7.56], [0.63, 1.26, 4.49], [2.45, 5.29, 7.14], [0.47, 6.51, 8.71], [0.88, 9.26, 8.13], [5.2, 1.13, 5.66], [9.19, 3.89, 8.82], [3.1, 7.88, 9.73], [2.62, 0.3, 6.16], [4.1, 10.19, 8.27], [1.75, 0.84, 9.74], [2.92, 2.21, 8.11], [5.08, 5.8, 6.29], [9.61, 9.1, 3.84], [8.22, 1.38, 3.46], [4.48, 5.11, 9.51], [0.31, 6.14, 3.78], [6.71, 3.96, 9.58], [1.58, 4.17, 9.34], [7.3, 4.84, 7.3], [4.16, 9.22, 4.18]], "Si": [[1.35, 4.73, 0.72], [5.14, 7.4, 6.75], [1.58, 1.51, 5.77], [7.4, 0.52, 9.61], [5.28, 3.97, 0.23], [9.97, 6.43, 5.34], [0.16, 7.79, 7.78], [7.55, 6.22, 3.99], [5.77, 8.95, 1.25], [2.46, 6.71, 6.19]]}}, "density": {"method": "The volume that VASP's r²SCAN+rVV10 gave after the learned potential's quench.", "known_error": "It was 4% from the measured density (root mean square) in 45 oxide glasses and dense films.", "g_per_cm3": 3.2}, "thermal_conductivity": {"method": "Calculated by the harmonic theory of Allen and Feldman, in r²SCAN+rVV10 without spin, by our plane-wave PAW DFT code. That relaxed the cell's atoms again at its volume, to 0.003 eV/Å, and found its force constants by perturbation theory, at 500 eV and Γ. They were interpolated to 4×4×4 wavevectors, with the long-ranged forces of the Born charges. A mode's diffusivity sums its couplings to the others by the heat flux, and we gave that sum's delta function a Gaussian's standard deviation of 1.6 meV, which is four spacings of the lower half of the modes. The modes have Bose–Einstein statistics, and the structure is frozen at every temperature. Anharmonicity, the long free paths of sound waves, any electrons' heat and a film's interfaces are left out.", "known_error": "It usually reads low, and it failed its check on films. For about 55 bulk oxide glasses at room temperature, it gave a median 0.8 of the measured value, and 0.65 to 1.1 for eight in ten. About a quarter of those were measured as diffusivities, which we multiplied by our own heat capacities. For 19 oxide and nitride films the median was 0.8 too, but that range was 0.5 to 1.6, and it predicted the changes between one laboratory's films no better than assuming none. In–Zn and In–Ga–Zn oxides read 0.45 to 0.75, and no oxide of Hf or Zr could be checked. Other temperatures are nearly unchecked, and the cold values can be much lower still, as Si₃N₄'s was at 100 K.", "cautions": ["Some of these results are doubtful; see the notes after them."], "at_300_k_w_per_m_k": 1.5, "along_x_y_and_z_at_300_k_w_per_m_k": [1.49, 1.55, 1.45], "by_temperature_w_per_m_k": {"100 K": 0.552, "150 K": 0.893, "200 K": 1.16, "250 K": 1.35, "300 K": 1.5, "400 K": 1.69, "500 K": 1.79, "600 K": 1.86}, "notes_on_the_results": {"cautions": ["In this cell, halving or doubling the Gaussian changes the value at 100 K by 18%."]}}, "dielectric_response": {"method": "Perturbation theory in r²SCAN+rVV10 by our DFT code, on a shifted 2×2×2 mesh, with the ions' part from the harmonic modes at Γ. One soft mode can dominate that part in a cell.", "known_error": "These weren't themselves checked against measurements. In 356 oxide cells both constants were a median 2% above those of a method in VASP, whose static constant erred by about 25% against measured oxides. That one was 1.6 to 1.8 times too high for five of nine films with much La or Zr, and only 0.4 to 0.6 of the four highest measured constants, those of Nb₂O₅, SrTa₂O₆, LaLuO₃ and a bismuth borate.", "electronic_dielectric_constant": 3.54, "static_dielectric_constant": 9.45, "mean_born_charges_e": {"Al": 2.77, "N": -2.33, "O": -2.03, "Si": 3.0}}, "run_times": ["r²SCAN+rVV10 relaxation, perturbation theory with a field and Allen–Feldman sums in our DFT code (101 atoms): 361 s on 16 vCPUs (AMD EPYC)."]}